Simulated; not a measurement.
{"property": "core-level binding energies and their shifts (XPS)", "surface": "fluorinated monoclinic HfO₂(-111), with 18.3 F per nm²", "species": "HF (hydrogen fluoride), adsorbed whole. Its F is bonded to 1 Hf of the surface. It donates 1 hydrogen bond. Within the slab 1 Hf–F bond opened.", "structure_from": "r²SCAN+rVV10 in our DFT code relaxed it, after a search with a learned potential. It's the lowest structure found in which the adsorbate stays whole, and its reactions, which may lead lower, weren't searched for. In that functional it lies at -0.82 eV from the clean slab and the free adsorbate.", "series": ["Core levels after adsorption of the hydrides of C, N, O and F on fluorinated monoclinic HfO₂(-111), with 18.3 F per nm², changing the element", "Core levels after adsorption of the hydrogen halides on fluorinated monoclinic HfO₂(-111), with 18.3 F per nm², changing the halogen", "Core levels after adsorption of fluorinating gases on fluorinated monoclinic HfO₂(-111), with 18.3 F per nm², changing the gas", "Core levels after adsorption of HF on fluorinated crystalline oxides, changing the oxide", "Core levels after adsorption of HF on monoclinic HfO₂(-111), changing how the surface is ended"], "slab": "The slab was cut from the bulk crystal, with 3 trilayers, of which the lowest is held. Some of the top layer's O were each exchanged for two F, at places that were sought with the learned potential PET-MAD and ranked in r²SCAN+rVV10. That layer is an oxyfluoride, with about a quarter of the F below the surface. Its back has the same ending, which is held too. Here its cell has 49 F, 36 Hf, 48 O and H in all, on 1.31 nm², which makes 0.76 of the added species per nm². The clean face is metastable, as a rearranged form of a slab of 132 atoms lies about 2.0 eV lower in r²SCAN+rVV10.", "definition": "A binding energy is the energy that takes one electron out of that atom's core shell, with the other electrons relaxed and the nuclei held, as in the main line of an X-ray photoelectron spectrum (XPS). It counts from the clean face's vacuum level, with the substrate's own lines held where they are on the clean face, as spectra are aligned in practice. A measured spectrum counts from the sample's Fermi level, and so lies several eV lower, so it's the distances between the lines here, the substrate's included, that compare with one. A shift is this line less the other, so that a positive one is a higher binding energy. Its initial-state part is the change in the depth of the shell's Kohn–Sham level without a hole, and its final-state part is the rest, which is negative where the hole is better screened. Satellites, multiplets and vibrations are left out.", "method": "Plane-wave PAW DFT in VASP 6.6.1, in r²SCAN, HSE06 and PBEsol, all on that one structure, with a cutoff of 450 eV, real-space projectors, Gaussian smearing of 0.05 eV, the Γ point, and the Coulomb kernel cut off across the vacuum. The PAW files are F, Hf_sv_GW, O and H. Each energy is the difference of two self-consistent total energies, with and without the hole (ΔSCF). The hole is spherical and has no spin, and the rest of the core is frozen. The runs have no spin. The electron leaves the slab. Our own classical correction turns the thin slab, with a hole in every cell, into a thick solid with one hole. It treats the hole as a charge in a layered dielectric (after Komsa and Pasquarello, Phys. Rev. Lett. 110, 095505, 2013), whose permittivity is the slab's own answer to a field in r²SCAN. With a hole the bands' fillings are held, with few or no empty bands, so VASP's warnings of too few bands and of their order are expected. The energy is minimised until a step gains under 3 meV, or for at most 16 steps (twice, if those still gain over 30), in PBEsol from the ground state's orbitals, and then in each other functional from the last one's. That aims at the state which grows out of the ground state, though where the hole pulls an empty level down, electrons can drift into it. Charges are Bader's, from critic2, and count the hole's own. They're only a rough guide to a shift, since a hole makes its atom's basin swell, and the border between two atoms of one element moves easily. So a species' gain of Bader electrons overstates what the hole draws from the slab, most of all where its atom is bonded to the surface. A bond here is a distance within about 0.4 Å of the sum of two covalent radii.", "scale": "The calculation gives only differences, so each functional is made to match one measured line of each element, which no shift depends on: F 1s at 694.31 eV in HF gas (as given by Beach, 1985); Hf 4f7/2 at 14.2 eV from the Fermi level in hafnium (as given by the X-Ray Data Booklet), with HSE06 made to match r²SCAN on HfCl4 gas instead; O 1s at 539.9 eV in H2O gas (as given by Ozaki et al., 2016). ", "known_errors": "Our lab check was on OH, water and small molecules on oxides, half of them on TiO₂. r²SCAN missed 14 measured shifts between two lines of one element in one sample by 0.30 eV on average, or 11% of their mean size (HSE06 by 0.31 eV and PBEsol by 0.29 eV), and by 1.1 at most, and had the right sign in 14 of the 14 of 0.2 eV or more. It missed 4 distances between lines of unlike elements by 0.34 eV on average, or 0.16% (HSE06 by 0.26 eV and PBEsol by 0.53 eV), and by 0.5 at most. That met our own marks. It had no case like this one, with such a species on this sort of substrate, so these values' errors may be larger. A transition metal's own line in a compound is less sure: r²SCAN missed 6 measured shifts of Ti, Cr, Fe and Co between gases by 0.45 eV on average, or 18% (HSE06 by 0.30 eV). The scale of Hf is set in a metallic crystal, and carries over to other materials less well. On such scales r²SCAN's binding energies of gases were off from measurements by -0.1 to +0.1 eV for Sn, -1.2 to -0.3 eV for Ti, -1.1 to -0.3 eV for Cr, +0.3 to +0.4 eV for Fe and +0.2 to +0.9 eV for Co (at most 0.3%), and no other element was tested. A distance between such a line and another element's has that error too, and shifts between like compounds should be surer. On the molecules by which we chose the PAW files, r²SCAN's shifts differed on average from those of all-electron PySCF, whose whole core relaxes, by 0.03 eV for F (3%; 8 molecules; 0.01 eV in the final-state part alone), 0.04 eV for Hf (2%; 3 molecules; 0.25 eV in the final-state part alone) and 0.03 eV for O (2%; 8 molecules; 0.05 eV in the final-state part alone). In tests on a few insulators and semiconductors, a line moved by 0.03 eV on average and 0.16 at most with the holes twice as far apart, at the same coverage (21 holes, in PBEsol); by 0.03 eV on average and 0.10 at most with a thicker slab (9 holes, in PBEsol); by 0.01 eV on average and 0.08 at most with a finer k-mesh (15 holes, in PBEsol); by 0.03 eV on average and 0.13 at most with a cutoff of 600 eV and exact projectors (9 holes, in r²SCAN). Between our thin slabs of one compound, the distance of the substrate's own lines from each other varies by up to about 0.4 eV (0.7 in SrTiO₃). No shift of a surface species from a free molecule was checked against measurements, and such a one also has the error of the face's vacuum level. The lines are for this coverage, and include the field of the species in the other cells. In three PBEsol tests outside metals, a quarter of the coverage moved a line by 0.14 to 0.37 eV, or 14 to 27% of the species' change to the vacuum level. A line also depends on its structure: bonds 0.02 Å shorter moved one molecule's Hf 4f by 0.22 eV.", "substrate": {"about": "Its own lines are of a hole on one atom near the clean slab's middle, which is only 5 Å under its outermost atoms, moved by their initial-state shifts to the mean of that element's atoms there.", "binding_energy_eV": {"Hf 4f7/2": {"r²SCAN": 23.8, "HSE06": 23.9, "PBEsol": 23.3}, "O 1s": {"r²SCAN": 537.84, "HSE06": 537.95, "PBEsol": 537.83}}, "standard_deviation_of_those_atoms'_levels_in_r²SCAN_eV": {"Hf": 0.08, "O": 0.21}, "electronic_permittivity_in_the_slab's_middle_in_r²SCAN": 4.4, "change_of_the_vacuum_level_from_the_clean_face's_in_r²SCAN_eV": 0.09}, "lines": [{"line": "F 1s", "atom": "F1", "which_is": "F in HF, bonded to H, and to Hf of the surface", "atoms_like_it_with_itself": 1, "bond_lengths_ang": {"H": [1.01], "surface Hf": [2.25]}, "hydrogen_bonds": ["donated to F, 1.34 Å from the H"], "height_over_the_clean_face's_outermost_heavy_atom_ang": 0.0, "binding_energy_eV": {"r²SCAN": 693.69, "HSE06": 693.69, "PBEsol": 693.5}, "shifts": [{"from": "free HF's F bonded to H", "eV": {"r²SCAN": -0.62, "HSE06": -0.62, "PBEsol": -0.8}, "initial-state_part_in_r²SCAN_eV": 2.09, "final-state_part_in_r²SCAN_eV": -2.71}], "in_r²SCAN": {"bader_charge_without_and_with_the_hole_e": [-0.78, 0.0], "species'_gain_of_bader_electrons_with_the_hole": 0.19, "correction_for_the_hole's_images_already_included_eV": 2.47}}, {"line": "Hf 4f7/2", "atom": "Hf2", "which_is": "surface Hf bonded to 3 O and 4 F, and to F of the species", "atoms_like_it_with_itself": 1, "bond_lengths_ang": {"O": [1.97, 2.04, 2.28], "F": [2.02, 2.06, 2.13, 2.39], "species F": [2.25]}, "height_over_the_clean_face's_outermost_heavy_atom_ang": -2.1, "binding_energy_eV": {"r²SCAN": 24.9, "HSE06": 25.04, "PBEsol": 24.35}, "shifts": [{"from": "the substrate's own line", "eV": {"r²SCAN": 1.1, "HSE06": 1.14, "PBEsol": 1.05}, "initial-state_part_in_r²SCAN_eV": 0.77, "final-state_part_in_r²SCAN_eV": 0.33}], "in_r²SCAN": {"bader_charge_without_and_with_the_hole_e": [2.74, 2.93], "correction_for_the_hole's_images_already_included_eV": 2.23}}, {"line": "F 1s", "atom": "F3", "which_is": "surface F bonded to Hf", "atoms_like_it_with_itself": 1, "bond_lengths_ang": {"Hf": [1.92]}, "height_over_the_clean_face's_outermost_heavy_atom_ang": -0.5, "binding_energy_eV": {"r²SCAN": 691.19, "HSE06": 691.18, "PBEsol": 691.1}, "in_r²SCAN": {"bader_charge_without_and_with_the_hole_e": [-0.68, 0.04], "correction_for_the_hole's_images_already_included_eV": 2.38}}, {"line": "Hf 4f7/2", "atom": "Hf4", "which_is": "surface Hf bonded to 4 F and 4 O", "atoms_like_it_with_itself": 1, "bond_lengths_ang": {"F": [1.99, 2.06, 2.19, 2.19], "O": [2.09, 2.14, 2.21, 2.33]}, "height_over_the_clean_face's_outermost_heavy_atom_ang": -2.3, "binding_energy_eV": {"r²SCAN": 25.05, "HSE06": 25.17, "PBEsol": 24.48}, "shifts": [{"from": "the substrate's own line", "eV": {"r²SCAN": 1.25, "HSE06": 1.28, "PBEsol": 1.18}, "initial-state_part_in_r²SCAN_eV": 0.95, "final-state_part_in_r²SCAN_eV": 0.3}], "in_r²SCAN": {"bader_charge_without_and_with_the_hole_e": [2.75, 2.93], "correction_for_the_hole's_images_already_included_eV": 2.23}}], "agreement_of_the_functionals": {"shifts_whose_sign_they_agree_on": 3, "shifts_whose_sign_they_disagree_on": 0, "their_mean_span": "0.12 eV, or 12% of the shifts' mean size"}, "clean_face's_top_atoms'_binding_energies_in_r²SCAN_eV": ["F bonded to Hf, 0.0 Å deep: 690.96", "Hf bonded to 5 F and 3 O, 1.8 Å deep: 24.59", "F bonded to 2 Hf, 0.9 Å deep: 692.22", "F bonded to 3 Hf, 1.4 Å deep: 693.89", "Hf bonded to 5 F and 4 O, 2.1 Å deep: 25.17", "Hf bonded to 3 O and 4 F, 2.2 Å deep: 24.73", "Hf bonded to 3 F and 4 O, 2.7 Å deep: 24.60"], "structure": {"about": "In Å, with z along the outward normal. The atoms with lines are numbered, and the rest of the species and the slab's nearest atoms follow.", "cell_ang": [[11.87, 0.0, 0.0], [-4.945, 11.033, 0.0], [0.0, 0.0, 21.0]], "atoms": ["F1 0.00 0.00 0.00", "Hf2 0.83 -0.26 -2.07", "F3 -3.90 3.26 -0.47", "Hf4 -1.63 2.09 -2.22", "H -0.87 0.50 -0.02", "F -1.95 1.16 -0.48", "Hf -4.88 3.45 -2.10", "O 0.39 1.65 -1.97", "F 2.29 -0.76 -0.76", "O 0.76 -0.70 -4.07", "F -0.35 -1.86 -1.54", "F -0.93 3.49 -0.88", "F 2.76 0.21 -2.83", "O -1.29 0.06 -2.84", "F -2.86 3.85 -2.66", "F -3.73 1.46 -2.30", "O -2.02 2.04 -4.39", "O -0.41 3.83 -3.17", "F 1.90 -2.36 -2.45", "F -6.07 1.94 -1.39", "O -5.31 5.34 -1.80", "F -2.64 6.01 -1.08", "F -4.74 0.29 0.08", "Hf 1.21 3.48 -1.72", "F -3.28 -1.35 -1.07", "Hf 3.90 -1.64 -2.00", "F 2.92 2.26 -1.09", "Hf -0.90 0.24 -5.02", "Hf -2.18 -1.81 -2.68"]}, "run_times": ["the ground state of a slab in VASP, in PBEsol and then r²SCAN and then HSE06, with its answer to a field (134 atoms): 4,450 s on 16 vCPUs (AMD EPYC).", "a core hole of a slab in VASP, in PBEsol and then r²SCAN and then HSE06, 4 runs (134 atoms): 2,629 to 3,340 s each on 16 vCPUs (AMD EPYC)."]}